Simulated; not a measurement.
{"film": "CuAl", "face": "η₂-CuAl(001)", "precursor": "Cu(acac)2", "co_reactants": ["Al(CH3)3"], "abbreviations": {"Hacac": "acetylacetone (enol), C5H8O2", "acac": "acetylacetonate, C5H7O2"}, "about": "A calculated cycle of thermal atomic layer deposition (ALD), in growth on one face of the film itself, so it says nothing of nucleation on another material. Its values are calculated, and use a measurement only where they say so. The precursor and the process may never have been tried, and volatility wasn't calculated. * marks an adsorbed species, (g) a gas and (s) a solid. Formulas show which atoms are joined, and no multiple bonds.", "caveat": "In rev-vdW-DF2's tests of this slab with Cl, CO and an adatom, a finer k-mesh than the energies' moved an energy of adsorption by up to 0.02 eV (1.6%), a wider cell (where the site was the same) by 0.01 eV (1.1%), and more held layers by 0.05 eV (3.6%), where the percentages are of those energies' mean size. The film is taken to be this form of the crystal, though it may grow in another, or be amorphous.", "series": ["Thermal ALD on η₂-CuAl(001) with Al(CH3)3, in which the metal's precursor changes", "Thermal ALD on η₂-CuAl(001) from Cu(acac)2, in which the co-reactant changes", "Thermal ALD from Cu(acac)2 and Al(CH3)3, in which the film or its face changes"], "conditions": "Cu(acac)2 at 10 Pa for 2 s, then Al(CH3)3 at 100 Pa for 10 s, each followed by 5 s in vacuum. Single Al(CH3)3 units are in equilibrium with larger molecules, which are taken to land as such units with no barrier.", "method": {"slab": "The slab was cut from the crystal at rev-vdW-DF2's lattice (a = 12.064, b = 4.085, c = 6.914 Å), and is 11.3 Å thick, with its lowest 70% of atoms held and Al and Cu outermost. That cell is monoclinic, with β = 124.9°. In rev-vdW-DF2 it had the lowest surface energy of 43 endings of 6 low-index faces that aren't polar, each in its smallest cell, at chemical potentials midway between those of the film's equilibria with its two neighbouring solids.", "dft": "Plane-wave PAW DFT in our DFT code. Each adsorbed fragment and each step was calculated alone on a slab about 11 to 14 Å wide. Learned potentials proposed poses and paths, and rev-vdW-DF2 gave the structures and the adsorbates' harmonic vibrations. r²SCAN+rVV10, optB88-vdW and RPBE are single points on those. optB88-vdW is close kin to rev-vdW-DF2, so their agreement shows little. RPBE has no dispersion, and can leave a molecule unbound on those structures, which acts as a false barrier to its landing, so its kinetics means little for bulky precursors.", "network": "The steps were listed by rule: the loss of each ligand, the scissions of small fragments, chosen transfers of H and of ligands, and the ways to volatile products. A step outside that list may be faster. A metal complex or silane that any of our cycles doses is taken only in the pose in which it lands, even where a step makes it on the face. Some have a form that is lower by 0.2 to about 2 eV, so such a step can be far too slow. A larger ligand breaks down only by the one or two routes that a rough search with the learned potential PET-MAD found easiest, and takes H in one order. That choice matters: for one Ru precursor, adding other cycles' carbon fragments cut the growth 7 to 600 times, and the precursor's own deposition thousands of times. The co-reactant by itself runs on all this cycle's steps, which depend on the precursor's ligands, so its own deposit, and whether growth counts as self-limited, can differ greatly between cycles on one face.", "rates": "Harmonic transition-state theory, on the adsorbates' own modes less a saddle's lowest, with those under 50 cm⁻¹ raised to that, and ideal gases with their full entropy. There's no tunnelling, and equivalent paths count once. Diffusion and a molecule's landing in its adsorbed state are assumed to have no barrier. An atom joins or leaves a solid, with no barrier, as a bare adatom. On a flat face a lone one usually lies well above the solid, so the last ligand may leave more easily at a real step or island. A metal atom can also do so with one of the face's O, as at a kink, and in a further run with one halogen. Either can give etching, which may or may not be real. Where DFT's layers of a compound film's own elements, or of Al or Zn, gather into islands, atoms also pass straight between those and the solids, which can speed etching as well as growth, though a step's values are a lone adatom's. Other atoms first have to leave theirs.", "simulation": "Our own mean-field rate equations, with 15 sites a nm² and nothing fitted to measurements, ran from the clean face for up to 100 cycles. Residues can go on building up for thousands, so even a growth that isn't marked as still changing may later fall, or stop. By-products never return, one with a metal, Si or B but no C or H leaves no faster than its vapour pressure in that functional allows (where it isn't also a reactant, and the calculated solids and 100 Pa of O2 can make it up; RPBE's is often many powers of ten above the others', and can give false etching), and the face keeps its structure. In a cycle, residues stay on top and block the face, and a solid that their chemical potentials favour is only noted. The precursor was also run by itself, on the steps that all its cycles on this face share, and once more with its metal's carbides, nitrides, oxides and phosphides free to grow and one atomic layer of the film within reach. Any carbon of its own can also become graphite, with no barrier, in a third such run, and in no other. In those three its own O, and its N except on a nitride, are crowded as its other fragments are. No other solid has a surface of its own, so the model can miss the growth of an oxide that ends a real window. The cycles ended sooner only where they repeated exactly, or were very slow to integrate. Any others are marked as still changing if their deposit varied by over 5% plus 0.005 atoms a nm² in the last 30, unless they swing. A swing's mean can depend on the time steps. The metal and each calculated compound of the film's two elements can grow, with no barrier to nucleation or to mixing, though a bare metal atom reaches a compound only through its pure solid, and one atomic layer of the earlier film can react in each cycle, or in the whole of a reactant's run by itself. Many windows rest on that depth. Bare foreign adatoms that are under 1e-20 a site name no solid, unless the face also holds islands of them, or bare carbon chains.", "crowding": "A fragment's binding weakens as in DFT's layers of it, or of one with the same two or more atoms other than H, and steeply beyond the densest, which a small cell can make too sharp for a large ligand. Any other, and NH3, is raised by the layer's spreading pressure times its van der Waals footprint, and if it's volatile by at most its binding. Any attraction in DFT's layers is left out, unless single atoms gather into islands. A gas with a calculated vapour pressure counts as volatile above 1e-4 Pa, a sharp switch that can itself start or stop the growth. Only this cycle's own layers lend their curves, so another cycle on this face may crowd the same fragment differently. A molecule that may lie on top of the layer takes almost no room, so one that evaporates slowly can pile up past a layer. A metal complex's saddle is raised as its reactants are, and any other by the mean of its two sides. There are no hydrogen bonds between unlike species, so NH3 and H2O are hindered too much. In 5678 of our rev-vdW-DF2 calculations of a fragment or a saddle in a layer of another, made after this rule was chosen, the mean rise was 0.52 eV, and 0.80 eV by this rule, whose mean error was 0.50 eV (77% of the rises' mean size). 40% of those layers were of O, CO, Cl or F, and 75% on pure metals. A full layer can jam, since a step's products need their whole size in it, which can give a false lack of growth. Growth can be very sensitive to those sizes: making one residue 7% smaller cut one cycle's a hundredfold, and giving fragments that differ only in H their own sizes, in place of one, moved some onsets by over 200 K, in several functionals alike. The model also assumes that H crowds only H, that bare metal atoms crowd only each other, that a co-reactant's own O, N, halogen, Si, B, Al or Zn species crowd only each other (but for O beside a halide or oxide precursor), and that all the rest crowd each other. In DFT's layers those groups do crowd each other. The assumption stands in for a real layer's defects and for reactions on top of it, so the groups' amounts can add up to more than a real face holds. One further run has a single group. Where a layer was calculated in two cells, and its lone fragment binds more strongly in the wider one than in the narrower, that gain is left out, as is any smaller repulsion."}, "checks_against_measurements": ["This model missed our pass mark against published processes (70% of each outcome right, and temperatures within 50 K, better than guessing their median and 75% in order). So did an earlier version, whose cases guided its changes. It ran at its own doses, on flat faces, and is fitted to no case, but wasn't built blind to any. Growth counted, self-limited or not, at any temperature that the paper tried, unless one foreign solid stayed favoured. The figures are rev-vdW-DF2's. Its new cases are too few for a pass. Of 6 processes that grew the metal, it grew it in 3, but all of those are just old cases with one more dose. In 6 that grew an oxide or a nitride, it grew no metal, but nothing else either. For 7 precursors, its temperatures of decomposition were a mean 219 K from the published ones (42% of the absolute temperature; +162 K with its sign), or 120 K (23%; +40 K) if their carbon can become graphite, against 85 K for guessing their median. Many of the published ones are only upper bounds, and one is disputed. On the old cases, which are no test of the changes, it grew the metal in 19 of the 24 that did (RPBE in 4, and rev-vdW-DF2 in 2 if every adsorbate crowds every other), and wrongly in 3 of the 11 that didn't. It was off by 78 K (16%; +58 K) in 18 lowest reported temperatures of growth, against 47 K for guessing, and by 267 K (50%; +255 K) in 8 of decomposition, or 126 K (24%; +37 K) with graphite, against 86 K. Temperatures outside 50 to 650 °C count as those ends, and without graphite 9 of the 15 precursors didn't decompose below 650 °C. Most of the processes that grew the metal burn the ligands of Ru, Rh or Ir, and none confirms the model's growth from a chloride, or of a silicide or an aluminide.", "The model also missed our pass mark on published processes for Co, Cu, Ni, Pt, W and four nitrides, with no silicide or aluminide among them. They were listed beforehand, but the model was then changed after runs on closely related cycles, and a few weren't calculated. In rev-vdW-DF2 it grew the metal in 13 of 15 that did (7 if every adsorbate crowds every other, and 4 in RPBE), though two of those were only a Cu precursor's own decomposition. The count stayed at 13 until more of nitrogen's steps were added, which made it 14, but that came after these results had been seen, so the gain is no test. It grew the metal in just 2 of 12 more that had been set aside as poorer tests. It grew a conducting nitride in 2 of 10 that did, and only from 450 °C. Of 28 that gave an oxide, another nitride or nothing, it wrongly grew the conductor in 11 (4 with that crowding), and nothing in 14. With O₂ or O₃ as the only co-reactant, all 12 processes of Co, Cu, Ni and W really gave oxides, but it gave the metal in 7. It was off by a mean 122 K (23% of the absolute temperature; +89 K with its sign) in 11 lowest reported temperatures of growth, most of all on the nitrides, against 79 K for guessing their median. In 11 temperatures of decomposition, many only bounds and none on Cu or Ni, it was off by 264 K (51%; +264 K), or 135 K (26%; +84 K) with graphite, against 66 K. Those figures count as 650 °C the 2 that didn't grow below that, and the 7 that didn't decompose (1 with graphite).", "Against the tabulated enthalpies of 26 whole reactions of 12 precursors (halides, carbonyls and RuO₄), for each molecule of precursor, the mean absolute error was 1.57 eV (47% of the mean size) in rev-vdW-DF2, 1.59 (47%) in r²SCAN+rVV10, 1.94 (57%) in optB88-vdW and 1.76 (52%) in RPBE. Every one was too far uphill in every method, so the methods' spread doesn't show this error. VASP repeated three of them in all but RPBE, and was a further 0.05 to 0.36 eV uphill (2% to 13% of the error). In rev-vdW-DF2, 93 differences between them of over 0.3 eV (5.1 on average) were 15% off, and 95% had the right sign. So rev-vdW-DF2 missed our pass mark (0.5 eV and 15%). For 3 that burn two precursors' ligands, the mean absolute error was 5.53 eV (8.9% of the mean size) in rev-vdW-DF2, 4.46 (7.1%) in r²SCAN+rVV10, 5.67 (9.1%) in optB88-vdW and 4.88 (7.8%) in RPBE. So rev-vdW-DF2 missed our pass mark (the same).", "Against 15 barriers of small molecules on Ru, Rh, Ir and NiAl, derived from measurements (three are those of functionals that match molecular beams, one of them RPBE), the mean absolute error was 0.41 eV (46% of the mean size) in rev-vdW-DF2, 0.50 (55%) in r²SCAN+rVV10, 0.35 (39%) in optB88-vdW and 0.16 (18%) in RPBE. On average rev-vdW-DF2 put the 7 from the gas 0.56 eV (77%) too low, the 5 splittings on the surface 0.29 eV (31%) too low and the 3 recombinations 0.28 eV (22%) too high. In rev-vdW-DF2, 29 differences between them of over 0.2 eV (0.87 on average) were 58% off, and 86% had the right sign. So rev-vdW-DF2 missed our pass mark (0.2 eV and 25%, with differences under 50% off and 85% right in sign). RPBE met it. Trends between faces are barely tested. No measured case had a halogen, a precursor or a large ligand, or was on Mo or a silicide.", "Against 9 binding energies of H, O and small molecules on Ru, Rh and Ir, derived from measurements, the mean absolute error was 0.33 eV (29% of the mean size) in rev-vdW-DF2, 0.49 (43%) in r²SCAN+rVV10, 0.33 (29%) in optB88-vdW and 0.29 (25%) in RPBE. In rev-vdW-DF2, all of them were too strong. RPBE's error is mostly that of NH₃ and two alkanes, which it binds too weakly or not at all. In rev-vdW-DF2, 7 differences between them of over 0.2 eV (0.61 on average) were 25% off, and 100% had the right sign. So rev-vdW-DF2 missed our pass mark (0.2 eV and 25%, with differences under 50% off and 85% right in sign). Trends between faces are barely tested. No measured case had a halogen, a precursor or a large ligand, or was on Mo or a compound."], "this_network": {"fragments": 72, "steps": {"with a saddle": 99, "with an estimated top": 2}, "layers": 14}, "how_steps_are_given": "Each functional's list is the reaction energy and the barrier (electronic, in eV), and log10 of the rate constant per second at 200, 300 and 400 °C. All are for the bare face, and count from reactants that lie apart, so crowding changes them. A rate is the constant times each reactant's coverage, and a landing's is for one site at its dose's pressure. The bonds and the prefactor are rev-vdW-DF2's, and the prefactor goes with the electronic barrier at 300 °C. The lists of fastest steps rank only scissions, chosen transfers and desorption, and not additions or most other reverse steps, which may be faster.", "cycle": {"simulation": "rev-vdW-DF2's at 375 °C", "outcome": "growth, off the film's composition, with solid C favoured; the co-reactant by itself, from the clean face, goes on depositing its own metal", "its mean cycle's balance for each Cu atom, to two figures, without traces but with side reactions, which an endless supply of gas can make huge": "Cu(acac)2(g) + 4.4 Al(CH3)3(g) → 0.017 Cu2Al3(s) + 0.95 CuAl2(s) + 0.46 Al(s) + 2 Al(acac)(CH3)2(g) + 9.3 CH3(g)", "route": "One closed route along that cycle's net flows, for one unit of CuAl2. Others run beside it, so its net reaction needn't be the balance.", "net": {"reaction": "Cu(acac)2(g) + 4 Al(CH3)3(g) → CuAl2(s) + 2 Al(acac)(CH3)2(g) + 8 CH3(g)", "electronic energy, and free energy at 200, 300 and 400 °C with each gas at 1 bar, in eV": {"rev-vdW-DF2": [8.63, 5.06, 4.45, 3.84], "r²SCAN+rVV10": [7.24, 3.68, 3.06, 2.45], "optB88-vdW": [8.6, 5.03, 4.42, 3.81], "RPBE": [8.26, 4.69, 4.08, 3.47]}, "agreement": "The functionals agree on the sign at 300 °C, where they differ by up to 1.39 eV, or 35% of its mean size.", "by_other_methods": {"about": "Enthalpy at 298 K, partly from measurement. The gases and the solid's free atoms are in each method, in Gaussians, with rev-vdW-DF2's vibrations. The atoms condense by their elements' measured enthalpies of sublimation (CRC Handbook, 2000), and a compound forms from its elements in rev-vdW-DF2. It has no spin–orbit coupling, whose lowering of a heavy atom would put deposition further downhill. No rate or simulation uses it. Against the tabulated enthalpies of 12 reductions of gaseous halides and oxides by H₂, the mean absolute error was 0.46 eV (20% of the mean size) in ωB97M-V, 0.55 (23%) in ωB97M(2) and 0.35 (15%) in CCSD(T). So ωB97M-V missed our pass mark (0.5 eV and 15%). On the 26 reactions by which the slabs' methods were checked, the mean absolute error was 0.72 eV (21% of the mean size) in ωB97M-V, 0.85 (25%) in ωB97M(2) and 0.32 (9.4%) in CCSD(T). On the 3 that burn ligands, the mean absolute error was 1.68 eV (2.7% of the mean size) in ωB97M-V, 1.68 (2.7%) in ωB97M(2) and 0.32 (2.1%) in CCSD(T) (on the 1 that gave a value). No scored case had Rh or Ir.", "enthalpy_at_25_°C_eV": {"ωB97M-V": 8.47, "ωB97M(2)": 8.38}}}, "doses": [{"dose": "Cu(acac)2", "sum": "Cu(acac)2(g) + 4 Al* → CuAl2(s) + 2 Al(acac)*", "steps": [{"step": "Cu(acac)2(g) → Cu(acac)2*", "rev-vdW-DF2": [-4.41, 0.0, 3.7, 3.7, 3.6], "r²SCAN+rVV10": [-4.57, 0.0, 3.7, 3.7, 3.6], "optB88-vdW": [-4.7, 0.0, 3.7, 3.7, 3.6], "RPBE": [-2.29, 0.0, 3.7, 3.7, 3.6]}, {"step": "Cu(acac)2* → Cu(acac)* + acac*, with no saddle by assumption", "note": "Many starts of Cu(acac)2* fell apart as they relaxed on the learned potential PET-MAD, so the simulation lets it split and rejoin with no saddle, beside any path that has one. DFT didn't test that.", "reaction_energy_eV": {"rev-vdW-DF2": -1.12, "r²SCAN+rVV10": -0.99, "optB88-vdW": -1.19, "RPBE": -0.93}}, {"step": "Cu(acac)* → Cu* + acac*", "rev-vdW-DF2": [0.08, 0.61, 7.9, 9.1, 9.9], "r²SCAN+rVV10": [0.22, 0.72, 6.7, 8.1, 9.1], "optB88-vdW": [0.07, 0.62, 7.8, 9.1, 9.9], "RPBE": [-0.35, 0.17, 12.6, 13.0, 13.1], "bonds_at_the_saddle": "Cu–O 3.33 Å", "log10_prefactor": 14.5}, {"step": "Al* + acac* → Al(acac)*", "times": "2", "note": "Its top is the highest of several saddles.", "rev-vdW-DF2": [-0.51, 0.72, 4.9, 6.2, 7.2], "r²SCAN+rVV10": [-0.54, 0.8, 4.0, 5.5, 6.5], "optB88-vdW": [-0.51, 0.75, 4.5, 5.9, 6.9], "RPBE": [0.03, 0.57, 6.5, 7.5, 8.3], "bonds_at_the_saddle": "Al–O 1.79 Å", "log10_prefactor": 12.5}, {"step": "Cu* → Cu(s)", "reaction_energy_eV": {"rev-vdW-DF2": -0.56, "r²SCAN+rVV10": -0.84, "optB88-vdW": -0.5, "RPBE": -0.47}}, {"step": "2/3 Cu(s) + Al* → 1/3 Cu2Al3(s)", "times": "3/2", "reaction_energy_eV": {"rev-vdW-DF2": -0.43, "r²SCAN+rVV10": -0.69, "optB88-vdW": -0.33, "RPBE": -0.49}}, {"step": "Cu2Al3(s) + Al* → 2 CuAl2(s)", "times": "1/2", "reaction_energy_eV": {"rev-vdW-DF2": -0.31, "r²SCAN+rVV10": -0.38, "optB88-vdW": -0.13, "RPBE": -0.38}}]}, {"dose": "Al(CH3)3", "sum": "2 Al(acac)* + 4 Al(CH3)3(g) → 2 Al(acac)(CH3)2(g) + 4 Al* + 8 CH3(g)", "steps": [{"step": "Al(CH3)3(g) → Al(CH3)3*", "times": "4", "rev-vdW-DF2": [-1.25, 0.0, 5.0, 4.9, 4.9], "r²SCAN+rVV10": [-1.51, 0.0, 5.0, 4.9, 4.9], "optB88-vdW": [-1.26, 0.0, 5.0, 4.9, 4.9], "RPBE": [-0.37, 0.0, 2.8, 2.4, 2.1]}, {"step": "Al(CH3)3* → Al(CH3)2* + CH3*", "times": "4", "rev-vdW-DF2": [-0.28, 0.05, 12.3, 12.4, 12.4], "r²SCAN+rVV10": [-0.12, 0.11, 11.6, 11.9, 12.0], "optB88-vdW": [-0.32, 0.03, 12.5, 12.6, 12.6], "RPBE": [-0.28, 0.04, 12.4, 12.5, 12.6], "bonds_at_the_saddle": "Al–C 2.78 Å", "log10_prefactor": 12.8}, {"step": "Al(CH3)2* → Al(CH3)* + CH3*", "times": "4", "rev-vdW-DF2": [-0.18, 0.36, 9.6, 10.2, 10.7], "r²SCAN+rVV10": [0.06, 0.47, 8.4, 9.3, 9.9], "optB88-vdW": [-0.29, 0.32, 10.1, 10.7, 11.1], "RPBE": [-0.4, 0.3, 10.3, 10.8, 11.3], "bonds_at_the_saddle": "Al–C 3.56 Å", "log10_prefactor": 13.5}, {"step": "Al(CH3)* → Al* + CH3*", "times": "4", "rev-vdW-DF2": [-0.15, 0.39, 7.7, 8.5, 9.0], "r²SCAN+rVV10": [-0.12, 0.43, 7.3, 8.1, 8.7], "optB88-vdW": [-0.17, 0.39, 7.8, 8.5, 9.0], "RPBE": [0.01, 0.63, 5.2, 6.3, 7.1], "bonds_at_the_saddle": "Al–C 3.16 Å", "log10_prefactor": 11.9}, {"step": "Al(acac)* + CH3* → Al(acac)(CH3)*", "times": "2", "rev-vdW-DF2": [-0.61, 1.14, 1.2, 3.4, 4.9], "r²SCAN+rVV10": [-0.82, 1.02, 2.6, 4.5, 5.8], "optB88-vdW": [-0.6, 1.24, 0.2, 2.6, 4.2], "RPBE": [-0.71, 0.7, 5.9, 7.2, 8.2], "bonds_at_the_saddle": "Al–C 2.72 Å", "log10_prefactor": 13.4}, {"step": "Al(acac)(CH3)* + CH3* → Al(acac)(CH3)2*", "times": "2", "rev-vdW-DF2": [0.51, 0.87, 2.4, 4.0, 5.1], "r²SCAN+rVV10": [0.46, 0.82, 2.9, 4.4, 5.5], "optB88-vdW": [0.53, 0.89, 2.2, 3.8, 5.0], "RPBE": [0.68, 1.07, 0.3, 2.3, 3.6], "bonds_at_the_saddle": "Al–C 2.07 Å", "log10_prefactor": 11.6}, {"step": "Al(acac)(CH3)2* → Al(acac)(CH3)2(g)", "times": "2", "rev-vdW-DF2": [2.21, 2.21, -2.8, 1.2, 4.1], "r²SCAN+rVV10": [2.38, 2.38, -4.7, -0.3, 2.7], "optB88-vdW": [2.42, 2.42, -5.1, -0.7, 2.4], "RPBE": [0.32, 0.32, 13.0, 13.1, 13.1], "log10_prefactor": 20.7}, {"step": "CH3* → CH3(g)", "times": "8", "rev-vdW-DF2": [2.46, 2.46, -9.4, -5.0, -2.0], "r²SCAN+rVV10": [2.31, 2.31, -7.8, -3.7, -0.9], "optB88-vdW": [2.5, 2.5, -9.7, -5.3, -2.2], "RPBE": [2.09, 2.09, -5.4, -1.8, 0.8], "log10_prefactor": 16.6}]}]}, "competing_reactions": {"fastest_steps_of_each_reactant_and_ligand": {"Cu(acac)2*": [{"step": "Cu(acac)2* → Cu(acac)* + acac*, with no saddle by assumption", "values": "as above"}, {"step": "Cu(acac)2* → Cu(acac)* + acac*", "rev-vdW-DF2": [-1.12, 0.3, 9.5, 10.1, 10.6], "r²SCAN+rVV10": [-0.99, 0.41, 8.4, 9.2, 9.7], "optB88-vdW": [-1.19, 0.28, 9.8, 10.3, 10.7], "RPBE": [-0.93, 0.0, 13.0, 13.1, 13.1], "bonds_at_the_saddle": "Cu–O 2.88 Å", "log10_prefactor": 12.8}, {"step": "Cu(acac)2* → Cu(CH3C(O)CHC(CH2)O)(acac)* + H*", "rev-vdW-DF2": [-0.75, 0.7, 5.2, 6.2, 7.0], "r²SCAN+rVV10": [-0.74, 0.86, 3.5, 4.8, 5.8], "optB88-vdW": [-0.86, 0.64, 5.9, 6.8, 7.5], "RPBE": [-0.37, 0.86, 3.5, 4.8, 5.8], "bonds_at_the_saddle": "C–H 1.64 Å", "log10_prefactor": 12.4}, {"step": "Cu(acac)2* → Cu(acac)2(g)", "rev-vdW-DF2": [4.41, 4.41, -28.3, -20.1, -14.5], "r²SCAN+rVV10": [4.57, 4.57, -30.0, -21.6, -15.7], "optB88-vdW": [4.7, 4.7, -31.4, -22.7, -16.7], "RPBE": [2.29, 2.29, -5.7, -1.5, 1.4], "log10_prefactor": 18.6}], "Al(CH3)3*": [{"step": "Al(CH3)3* → Al(CH3)2* + CH3*", "values": "as above"}, {"step": "Al(CH3)3* → Al(CH3)3(g)", "rev-vdW-DF2": [1.25, 1.25, 5.7, 7.9, 9.4], "r²SCAN+rVV10": [1.51, 1.51, 2.9, 5.6, 7.4], "optB88-vdW": [1.26, 1.26, 5.6, 7.8, 9.3], "RPBE": [0.37, 0.37, 13.0, 13.1, 13.1], "log10_prefactor": 18.9}], "acac*": [{"step": "acac* → CH3CCHC(CH3)O* + O*", "rev-vdW-DF2": [-0.55, 0.29, 8.9, 9.3, 9.7], "r²SCAN+rVV10": [-0.32, 0.53, 6.4, 7.3, 7.9], "optB88-vdW": [-0.67, 0.15, 10.4, 10.6, 10.7], "RPBE": [-0.16, 0.64, 5.2, 6.2, 7.0], "bonds_at_the_saddle": "C–O 1.98 Å", "log10_prefactor": 11.9}, {"step": "acac* → CH3C(CH)O* + CH3CO*", "rev-vdW-DF2": [0.01, 0.48, 7.0, 7.8, 8.3], "r²SCAN+rVV10": [0.18, 0.67, 5.0, 6.1, 6.9], "optB88-vdW": [-0.09, 0.38, 8.1, 8.6, 9.1], "RPBE": [0.03, 0.72, 4.4, 5.7, 6.5], "bonds_at_the_saddle": "C–C 2.10 Å", "log10_prefactor": 12.0}, {"step": "acac* → CH3C(O)CHC(CH2)O* + H*", "rev-vdW-DF2": [-0.42, 0.75, 5.1, 6.1, 6.9], "r²SCAN+rVV10": [-0.36, 0.93, 3.2, 4.6, 5.6], "optB88-vdW": [-0.51, 0.71, 5.5, 6.5, 7.2], "RPBE": [-0.21, 1.14, 0.9, 2.7, 4.0], "bonds_at_the_saddle": "C–H 1.64 Å", "log10_prefactor": 12.8}], "CH3*": [{"step": "CH3* → CH2* + H*", "rev-vdW-DF2": [0.47, 1.75, -4.9, -2.0, 0.1], "r²SCAN+rVV10": [0.65, 1.89, -6.4, -3.1, -0.9], "optB88-vdW": [0.37, 1.79, -5.3, -2.3, -0.1], "RPBE": [0.61, 1.88, -6.2, -3.0, -0.8], "bonds_at_the_saddle": "C–H 1.62 Å", "log10_prefactor": 13.5}, {"step": "CH3* → CH3(g)", "values": "as above"}]}, "the_precursor_alone": {"about": "One dose and purge of the precursor on the clean face at 400 °C, in rev-vdW-DF2's simulation.", "gases_given_off_less_taken_up_per_nm2": {"Cu(acac)2(g)": -3.9, "H2(g)": 2.8, "CH3CHO(g)": 2.1, "CH2CHCHCCH2(g)": 1.7, "CH3CCH(g)": 0.84, "CH3C(O)CHCCH2(g)": 0.73, "CH2CCHCCH(g)": 0.4}, "left_on_each_nm2": {"O*": 7.2, "Al(acac)*": 2.3, "CHCC*": 1.3, "Cu*": 0.58, "CH3C(O)CHC(CH2)O*": 0.29, "Al*": 0.24}, "one_of_its_routes": "22/5 CuAl(s) + Cu(acac)2(g) → 3/5 Cu9Al4(s) + 2 Al(acac)*", "steps": [{"step": "Cu(acac)2(g) → Cu(acac)2*", "values": "as above"}, {"step": "Cu(acac)2* → Cu(acac)* + acac*, with no saddle by assumption", "values": "as above"}, {"step": "Cu(acac)* → Cu* + acac*", "values": "as above"}, {"step": "Cu* → Cu(s)", "values": "as above"}, {"step": "9/5 CuAl(s) → 1/5 Cu9Al4(s) + Al*", "times": "22/9", "reaction_energy_eV": {"rev-vdW-DF2": 0.4, "r²SCAN+rVV10": 0.63, "optB88-vdW": 0.31, "RPBE": 0.45}}, {"step": "Al* + acac* → Al(acac)*", "times": "2", "values": "as above"}, {"step": "9/4 Cu(s) + Al* → 1/4 Cu9Al4(s)", "times": "4/9", "reaction_energy_eV": {"rev-vdW-DF2": -0.84, "r²SCAN+rVV10": -1.13, "optB88-vdW": -0.69, "RPBE": -0.91}}]}, "by_thermodynamics": {"about": "Each reactant's most favourable overall reaction by itself or with the film, whatever its rate, among the calculated solids and this network's gases, by rev-vdW-DF2's free energy at 300 °C.", "Cu(acac)2": {"reaction": "106/5 CuAl(s) + Cu(acac)2(g) → 37/15 Cu9Al4(s) + 4/3 Al2O3(s) + 13/6 Al4C3(s) + 7/2 CH4(g)", "electronic energy, and free energy at 200, 300 and 400 °C with each gas at 1 bar, in eV": {"rev-vdW-DF2": [-17.23, -18.26, -18.37, -18.51], "r²SCAN+rVV10": [-18.86, -19.88, -20.0, -20.13], "optB88-vdW": [-18.73, -19.76, -19.87, -20.01], "RPBE": [-13.02, -14.05, -14.16, -14.3]}, "agreement": "The functionals agree on the sign at 300 °C, where they differ by up to 5.84 eV, or 32% of its mean size."}, "Al(CH3)3": {"reaction": "Al(CH3)3(g) → 1/4 Al4C3(s) + 9/4 CH4(g)", "electronic energy, and free energy at 200, 300 and 400 °C with each gas at 1 bar, in eV": {"rev-vdW-DF2": [-1.58, -1.92, -1.98, -2.05], "r²SCAN+rVV10": [-1.71, -2.04, -2.11, -2.17], "optB88-vdW": [-1.54, -1.87, -1.94, -2.01], "RPBE": [-1.28, -1.62, -1.69, -1.75]}, "agreement": "The functionals agree on the sign at 300 °C, where they differ by up to 0.42 eV, or 22% of its mean size."}}, "decomposition_in_the_gas": {"method": "Single points in Gaussian bases in our DFT code, on PBE0-D3(BJ) structures, for the single steps that a search with the learned potential OrbMol-v2 found likeliest. Saddles have transition-state theory's rates, and bonds that break without one a ceiling, from rejoining at every collision. The rates are for 10 Pa of the vapour in 100 Pa of N2, and are forward ones alone, so less is lost where the products rejoin. Surfaces, chains and routes of several steps aren't counted, and can be far faster. Against 5 measured rates of silanes' and aluminium alkyls' eliminations at high pressure, the rates were off by a mean factor of 18.1 in ωB97M-V, 19.8 in PBE0-D3(BJ) and 86.0 in r²SCAN-D4. As free-energy barriers, in ωB97M-V, 8 differences between them of over 0.2 eV (0.68 on average) were 29% off, and 100% had the right sign. So ωB97M-V missed our pass mark (tenfold, with differences under 50% off and 85% right in sign). No transition metal's rate was checked, nor the slowing at low pressure. These rates aren't in the simulation.", "Cu(acac)2": {"fastest_at_400_°C": "Cu(acac)2 → Cu(acac) + acac", "log10 of a ceiling on the calculated channels' forward rate per second at 200, 300 and 400 °C": {"ωB97M-V": [-11.2, -6.0, -2.1], "PBE0-D3(BJ)": [-11.6, -6.8, -3.0], "r²SCAN-D4": [-8.2, -4.2, -1.4], "ωB97M(2)": [-9.2, -4.1, -0.4]}}, "Al(CH3)3": {"fastest_at_400_°C": "Al(CH3)3 → Al(CH3)2 + CH3", "log10 of a ceiling on the calculated channels' forward rate per second at 200, 300 and 400 °C": {"ωB97M-V": [-21.6, -14.8, -9.9], "PBE0-D3(BJ)": [-18.9, -12.6, -8.1], "r²SCAN-D4": [-17.6, -11.4, -7.1], "ωB97M(2)": [-21.1, -14.3, -9.6], "CCSD(T)": [-20.3, -13.7, -9.0]}}}}, "simulated_growth": {"about": "Simulated every 25 °C. Growth is the metal's atoms a nm² in the last cycle, and counts from 0.15. It's unlimited, as in chemical vapour deposition, if it's over 30 or if a dose of the precursor by itself still deposits over a quarter as much after 200 to 1,900 s of it, on the shared steps, which lack any traps or routes that this cycle's add. That deposit may then still be changing, by tenfold or more. What one reactant deposits otherwise is named at about that share, and etching is a net loss of the metal. Such rates assume an endless supply of gas. Self-limited growth needn't be saturated, since the cycle may clear the residues that stop a reactant by itself. A window is where growth is self-limited, the metal's share of the deposit is within 9 at.% of the film's, the precursor doesn't go on depositing with its residues, and no foreign solid is named. One is named only if it's favoured at the end of every dose (in unlimited growth, of the precursor's), among the elements and the incomplete set of compounds, nearly all binary, that were calculated. The face also has to hold over one atom a nm² of each of its foreign elements, even if only in whole ligands, so a solid may be favoured within a window too. Of several, the one that gains most for each of its atoms is named, though another may be more stable. Where the cycles swing, and no solid passes that test in all of them, one that passes it in over half of them is named. All four functionals put every checked deposition from a halide, a carbonyl or RuO4 too far uphill, by about half of its enthalpy's mean size, so a lack of growth, or etching, may be false even where they agree.", "doubt": "Any metal from the precursor by itself grows at this compound face's rates, though it would soon cover the face, so such growth may be false. As the precursor lands, a ligand already lets go of much of its hold on the metal, so its binding includes that, and its first barriers aren't those of the whole molecule. Whether a search finds such a form is partly chance, and can make similar precursors' binding differ by over 2 eV. The precursor's carbon has no sink in the model's main runs, so any that stays shuts the face, and limits the growth by assumption. A lack of deposition by the precursor alone, or a window's upper end, is therefore no sign that it's stable. In the other limit, if its carbon can also become graphite with no barrier, which may be too easy, the precursor alone still stops up to 650 °C in rev-vdW-DF2. Other residues, or fragments that don't reach bare C, can still shut the face, so that is no sign of stability either. At 375 to 400 °C in rev-vdW-DF2; 300 to 325 and 400 °C in r²SCAN+rVV10; 400 °C in optB88-vdW the cycles don't settle, but swing, and their mean is given. Such swings need the model's uniform layer, and may not be real. Near or below the simulated amounts of O*, DFT's layers rebuild the face or react, so their saturation is unsure, and a real face may go on reacting.", "rev-vdW-DF2": {"outcomes": {"50 to 225 °C": "no growth of CuAl, with solid Al2O3 favoured", "250 to 300 °C": "no growth of CuAl, with solid C favoured", "325 to 350 °C": "no growth of CuAl, with solid C favoured; the co-reactant by itself, from the clean face, goes on depositing its own metal", "375 to 425 °C": "growth, off the film's composition, with solid C favoured; the co-reactant by itself, from the clean face, goes on depositing its own metal", "450 °C": "growth, off the film's composition, with solid Al2O3 favoured; the co-reactant by itself, from the clean face, goes on depositing its own metal", "475 °C": "the cycles deposit an excess of the co-reactant's metal, off the film's composition, with solid Al2O3 favoured; the co-reactant by itself, from the clean face, goes on depositing its own metal", "500 to 650 °C": "the cycles deposit an excess of the co-reactant's metal, off the film's composition, with solid C favoured; the co-reactant by itself, from the clean face, goes on depositing its own metal"}, "°C": [100, 150, 200, 250, 300, 350, 400], "Cu in a cycle": [0, 0, 0, 0, 0.044, 0.071, 0.77], "Al in a cycle": [0, 0, 0, 0, 0.071, 0.33, 3.1], "Cu from the precursor alone, with no sink for its carbon": [0, 0, 0, 0, 0, 0, 0], "Cu from the precursor alone, if its residues can form solids, and its carbon graphite, with no barrier": [0, 0, 0, 0, 0, 0, 0], "atoms from Al(CH3)3 alone, in one dose after a long exposure of the clean face": [0, 0, 0, 0, 0.055, 1.3, 12], "still_changing_in_the_last_cycle": "275 to 350 and 450 °C", "earlier_cycles_that_did_grow_where_the_last_doesn't,_if_ten_or_more": {"300 °C": 40, "325 °C": 25, "350 °C": 12}, "where_the_layer_swings_from_cycle_to_cycle_so_that_the_last_ones'_mean_is_given": "375 to 400 and 475 °C", "C left in broken ligands by its first dose": [13, 12, 12, 11, 10, 6.0, 5.5], "at_350_°C_where_the_cycles_give_no_growth": {"left_on_each_nm2": {"Al*": 8.3, "O*": 7.5, "CHCC*": 1.5}, "most_limiting_step": "Cu(acac)2* → Cu(acac)* + acac*, in the dose and purge of Cu(acac)2. Its barrier on the bare face is 0.30 eV. Made ten times faster both ways, it raises the growth a few cycles later from 0.067 to 0.32, the most of 7 tried that pile up no residue. Over the last 20 of 200 more cycles the mean growth is 0.23 with that haste, and 0.045 without."}}, "r²SCAN+rVV10": {"outcomes": {"50 to 225 °C": "no growth of CuAl, with solid Al2O3 favoured", "250 °C": "self-limited growth, off the film's composition, with solid Al2O3 favoured", "275 to 300 °C": "growth, with solid Al2O3 favoured; the co-reactant by itself, from the clean face, goes on depositing its own metal", "325 °C": "growth, off the film's composition, with solid C favoured; the co-reactant by itself, from the clean face, goes on depositing its own metal", "350 °C": "the cycles deposit an excess of the co-reactant's metal, with solid C favoured; the co-reactant by itself, from the clean face, goes on depositing its own metal", "375 °C": "growth, off the film's composition, with solid C favoured; the co-reactant by itself, from the clean face, goes on depositing its own metal", "400 to 425 °C": "the cycles deposit an excess of the co-reactant's metal, off the film's composition, with solid C favoured; the co-reactant by itself, from the clean face, goes on depositing its own metal", "450 °C": "the cycles deposit an excess of the co-reactant's metal, off the film's composition, with solid Al2O3 favoured; the co-reactant by itself, from the clean face, goes on depositing its own metal", "475 to 500 °C": "the cycles deposit an excess of the co-reactant's metal, with solid Al2O3 favoured; the co-reactant by itself, from the clean face, goes on depositing its own metal", "525 to 650 °C": "the cycles deposit an excess of the co-reactant's metal, off the film's composition, with solid Al2O3 favoured; the co-reactant by itself, from the clean face, goes on depositing its own metal"}, "°C": [100, 150, 200, 250, 300, 350, 400], "Cu in a cycle": [0, 0, 0.022, 0.23, 0.63, 0.0095, 0.48], "Al in a cycle": [0, 0, 0, 0.11, 0.69, 8.7, 68], "Cu from the precursor alone, with no sink for its carbon": [0, 0, 0, 0, 0, 0, 0], "Cu from the precursor alone, if its residues can form solids, and its carbon graphite, with no barrier": [0, 0, 0, 0, 0, 0, 0], "atoms from Al(CH3)3 alone, in one dose after a long exposure of the clean face": [0, 0, 0, 0.043, 0.8, 9.1, 72], "still_changing_in_the_last_cycle": "200, 250 to 275, 375 and 425 to 500 °C", "where_the_layer_swings_from_cycle_to_cycle_so_that_the_last_ones'_mean_is_given": "300 to 325 and 400 °C", "C left in broken ligands by its first dose": [14, 13, 13, 12, 12, 7.7, 5.1], "at_225_°C_where_the_cycles_give_no_growth": {"left_on_each_nm2": {"O*": 3.2, "CH3C(CH)O*": 2.3, "CH3C(O)CHC(CH2)O*": 1.1, "Al(acac)(CH3)*": 0.88}, "most_limiting_step": "CH3* → CH3(g), in the dose and purge of Al(CH3)3. Its barrier on the bare face is 2.31 eV. Made ten times faster both ways, it raises the growth a few cycles later from 0.065 to 0.28, the most of 7 tried that pile up no residue. Over the last 20 of 200 more cycles the mean growth is 0.35 with that haste, and 0.066 without."}}, "optB88-vdW": {"outcomes": {"50 to 225 °C": "no growth of CuAl, with solid Al2O3 favoured", "250 to 325 °C": "no growth of CuAl, with solid C favoured", "350 °C": "no growth of CuAl, with solid C favoured; the co-reactant by itself, from the clean face, goes on depositing its own metal", "375 to 425 °C": "growth, off the film's composition, with solid C favoured; the co-reactant by itself, from the clean face, goes on depositing its own metal", "450 °C": "growth, off the film's composition, with solid Al2O3 favoured; the co-reactant by itself, from the clean face, goes on depositing its own metal", "475 °C": "the cycles deposit an excess of the co-reactant's metal, off the film's composition, with solid Al2O3 favoured; the co-reactant by itself, from the clean face, goes on depositing its own metal", "500 °C": "the cycles deposit an excess of the co-reactant's metal, with solid Al2O3 favoured; the co-reactant by itself, from the clean face, goes on depositing its own metal", "525 to 625 °C": "the cycles deposit an excess of the co-reactant's metal, off the film's composition, with solid Al2O3 favoured; the co-reactant by itself, from the clean face, goes on depositing its own metal", "650 °C": "the cycles deposit an excess of the co-reactant's metal, off the film's composition, with solid C favoured; the co-reactant by itself, from the clean face, goes on depositing its own metal"}, "°C": [100, 150, 200, 250, 300, 350, 400], "Cu in a cycle": [0, 0, 0, 0.028, 0.13, 0.075, 0.65], "Al in a cycle": [0, 0, 0, 0.013, 0.065, 0.31, 2.6], "Cu from the precursor alone, with no sink for its carbon": [0, 0, 0, 0, 0, 0, 0], "Cu from the precursor alone, if its residues can form solids, and its carbon graphite, with no barrier": [0, 0, 0, 0, 0, 0, 0], "atoms from Al(CH3)3 alone, in one dose after a long exposure of the clean face": [0, 0, 0, 0, 0.028, 0.28, 2.9], "still_changing_in_the_last_cycle": "225 to 375 and 500 °C", "earlier_cycles_that_did_grow_where_the_last_doesn't,_if_ten_or_more": {"300 °C": 74, "325 °C": 55, "350 °C": 36}, "where_the_layer_swings_from_cycle_to_cycle_so_that_the_last_ones'_mean_is_given": "400 to 475 °C", "C left in broken ligands by its first dose": [12, 11, 11, 11, 10, 8.8, 5.8], "at_350_°C_where_the_cycles_give_no_growth": {"left_on_each_nm2": {"Al*": 11, "O*": 7.8, "CHCC*": 1.4, "Al(CH3)*": 0.17}, "most_limiting_step": "Cu(acac)2* → Cu(acac)* + acac*, in the dose and purge of Cu(acac)2. Its barrier on the bare face is 0.28 eV. Made ten times faster both ways, it raises the growth a few cycles later from 0.073 to 0.36, the most of 8 tried that pile up no residue. Over the last 20 of 200 more cycles the mean growth is 0.28 with that haste, and 0.06 without."}}, "RPBE": {"outcomes": {"50 to 275 °C": "no growth of CuAl, with solid Al2O3 favoured", "300 to 450 °C": "no growth of CuAl, with solid C favoured; the co-reactant by itself, from the clean face, goes on depositing its own metal", "475 to 500 °C": "no growth of CuAl, with solid Al2O3 favoured; the co-reactant by itself, from the clean face, goes on depositing its own metal", "525 to 650 °C": "the cycles deposit an excess of the co-reactant's metal, off the film's composition, with solid C favoured; the co-reactant by itself, from the clean face, goes on depositing its own metal"}, "°C": [100, 150, 200, 250, 300, 350, 400], "Cu in a cycle": [0, 0, 0, 0, 0, 0, 0], "Al in a cycle": [0, 0, 0, 0, 0.28, 0.76, 0.031], "Cu from the precursor alone, with no sink for its carbon": [0, 0, 0, 0, 0, 0, 0], "Cu from the precursor alone, if its residues can form solids, and its carbon graphite, with no barrier": [0, 0, 0, 0, 0, 0, 0], "atoms from Al(CH3)3 alone, in one dose after a long exposure of the clean face": [0, 0, 0, 0.014, 0.28, 3.4, 29], "still_changing_in_the_last_cycle": "300 to 425 and 475 to 500 °C", "C left in broken ligands by its first dose": [12, 8.4, 7.8, 7.6, 7.3, 6.3, 3.0], "at_400_°C_where_the_cycles_give_no_growth": {"left_on_each_nm2": {"O*": 7.0, "Al*": 2.3, "CHCC*": 0.85, "Cu*": 0.23}, "most_limiting_step": "None was confirmed. Making Al(CH3)3* → Al(CH3)2* + CH3* ten times faster both ways raises the growth a few cycles later from 0.0023 to 0.0072, the most of 3 tried that pile up no residue, but that gain fades. Over the last 20 of 200 more cycles the mean growth is 3e-06 with that haste, and 0.00016 without. No other step was followed so long."}}, "rev-vdW-DF2, if every adsorbate crowds every other": {"50 to 300 °C": "no growth of CuAl, with solid Al2O3 favoured", "325 to 650 °C": "no growth of CuAl, with solid Al2O3 favoured; the co-reactant by itself, from the clean face, goes on depositing its own metal"}}, "one_simulated_cycle": {"about": "The mean of the last 25 of the 100 cycles, which swing, of rev-vdW-DF2's simulation at 375 °C, on each nm². Only the largest amounts are given.", "doses": [{"dose": "Cu(acac)2", "gases_given_off_less_taken_up": {"Cu(acac)2(g)": -0.41}, "left_after_its_purge": {"Al*": 7.8, "O*": 7.7, "CHCC*": 1.4, "Al(acac)*": 0.82}, "change_in_solids": {"Al(s)": -1.1, "CuAl2(s)": 0.31, "CuAl(s)": 0.063}}, {"dose": "Al(CH3)3", "gases_given_off_less_taken_up": {"CH3(g)": 3.9, "Al(CH3)3(g)": -1.8, "Al(acac)(CH3)2(g)": 0.83}, "left_after_its_purge": {"Al*": 8.3, "O*": 7.7, "CHCC*": 1.4}, "change_in_solids": {"Al(s)": 1.3, "CuAl2(s)": 0.088, "CuAl(s)": -0.058}}]}, "simulated_window_up_to_400_°C": {"rev-vdW-DF2": "none", "r²SCAN+rVV10": "none", "optB88-vdW": "none", "RPBE": "none", "agreement": "No functional has one.", "rev-vdW-DF2, if every adsorbate crowds every other": "none", "self-limited growth, without the window's other conditions": {"rev-vdW-DF2": "none", "r²SCAN+rVV10": "250 °C", "optB88-vdW": "none", "RPBE": "none"}}}